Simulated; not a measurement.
{"material": "amorphous SiO₂/largely crystalline HfO₂ with an oxide layer of Pr, at 10.9×10¹⁴ cations/cm²", "family": "thinner and thicker dipole layers between amorphous silica and largely crystalline hafnia", "design": {"dopant": "Pr", "codopant": null, "share": 50, "cations": 12}, "added_cations_1e14_per_cm2": {"Pr": 10.88}, "method": "Learned potentials made this structure. NEP89 quenched the two films, and PET-MAD relaxed them, and then, with every mass set to 25 u, melted the middle of the stack at 5000 K, held it at 3200 K for 4.5 ps, cooled it to 1400 K in 9 ps and then to 100 K, and relaxed it. r²SCAN in our DFT code at 500 eV (PAW, Γ point, dipole correction) then relaxed it for up to 12 steps, towards 0.12 eV/Å. Atoms tagged 0 stayed where the potentials put them, and those tagged 2 moved as one body. The undoped stacks' and crystalline oxides' values were calculated beforehand in our DFT code, with the same PAW files. A threshold shift is the vacuum step of a blank, which is the same stack with a layer of HfO₂, less this stack's. The learned potential is poor for open 4f shells, so it melted La in place of Pr, and only the DFT relaxation tells the two apart. There Pr is trivalent, with its 4f electrons held in the core, so their levels are left out of the gap. The blank's layer has as many cations as this one. What HSE06 adds to the blank is taken from a blank with eight. No cell was tested for whether bonds still join the silica to the hafnia.", "check_against_measurements": "At this dose the method failed its check. With La, Al and Y, mean shifts from the blank were 0.37 V off, where predicting no shift gives 0.29, though the three came out in the measured order. From the stack with no layer, which wasn't the check's zero, they were 0.20 V off. The measured values were interpolated or scaled from other doses, and the other elements and quantities are unchecked at this one. No measured shift was compared for Pr.", "limits": "There is no silicon channel, gate metal or fixed charge, and the layer was put at the interface by hand. The potentials have no explicit long-range electrostatics. PET-MAD's energies favour large dipoles more than r²SCAN's do, so it probably exaggerates differences between layers. The slab's free faces can set its gap. The melt's height is fixed by an assumed volume for each oxide, which the added thickness mostly repeats.", "note": "This is one small glass. Its step scatters from glass to glass by 0.6 to 1.2 V, depending on the layer, so only the mean of many is a prediction. A state's shares are as our DFT code divides it among the atoms, and another division would give other shares.", "caution": "Some of these results are doubtful; see the notes after them.", "zero_of_the_shifts": "The blank only adds HfO₂ to HfO₂, which should shift nothing, yet its vacuum step lies 0.41 ± 0.05 V from that of the stack with no layer, for an unknown cause. So the zero of these shifts is unsure by about that much, and those from the blank were mostly more negative than the measured ones.", "threshold_shift_of_all_cells_V": {"mean": -0.858, "standard_error": 0.08, "cells": 127, "mean_from_the_stack_with_no_layer": -0.445}, "r2SCAN": {"vacuum_step_hafnia_less_silica_eV": -1.863, "slab_gap_eV": 3.764, "highest_filled_state_shares": {"O": 0.96, "Si": 0.03, "Hf": 0.0, "Pr": 0.01}, "lowest_empty_state_shares": {"O": 0.38, "Si": 0.0, "Hf": 0.62, "Pr": 0.0}, "threshold_shift_V": -0.053, "largest_force_left_eV_per_angstrom": 0.204, "dopants": {"Pr": {"effective_coordination_number": 5.52, "oxygen_bond_angstrom": 2.421, "share_of_its_oxygens_on_Si": 0.57, "share_of_its_oxygens_on_Hf": 0.4}}, "Si_O_Si_bridges": 37, "oxygens_on_one_Si": 22, "O_O_bonds": 0}, "structure_from_the_learned_potentials": {"cell_angstrom": [10.5, 10.5, 31.0], "elements": "O Si Si Si O O O Si O O O Si Si O Si O Si Si Si O Si O O Si O O O Si Si O O O O O Si O O Si O O Si O O O O Si O O Si O O O O Si O Si O O O Si Si O O Si O O O O O O O O O O O O O O O Hf O O O Hf O O O Hf O O Hf O Hf O O O O Hf O O O Hf O O Hf O O Hf Hf Hf O O O Hf O Hf O O O O O Hf Hf Hf Hf O O O Hf Hf O O Hf O O O Hf Hf Hf O Hf O O O O Pr O O O Pr O Pr O O Pr Pr O O O O Pr O Pr O O Pr O Pr Pr Pr O O O Pr", "tags": "001111000001101110010001101001100011101001111100110101001111100011011110122121111112121212212111211222211221211221212212121221111222122211212221111111111111111111111111111111", "positions_angstrom": [[3.377, 3.662, 5.914], [4.443, 4.417, 6.898], [7.174, 6.587, 9.08], [2.218, 5.018, 12.034], [0.18, 3.414, 16.803], [7.746, 4.213, 15.127], [4.053, 10.207, 8.363], [3.452, 9.07, 7.36], [10.32, 10.194, 5.728], [0.429, 7.787, 7.011], [9.6, 4.135, 7.225], [3.669, 9.482, 12.39], [4.336, 0.551, 9.668], [0.727, 4.237, 5.27], [8.615, 9.922, 16.819], [3.325, 1.81, 9.594], [1.281, 7.739, 11.368], [1.226, 7.245, 8.359], [0.24, 4.218, 8.344], [2.339, 6.528, 11.469], [5.361, 7.169, 6.842], [0.87, 9.965, 8.182], [9.397, 2.346, 5.237], [6.211, 4.556, 14.569], [0.642, 1.305, 10.126], [4.699, 8.564, 6.456], [7.652, 2.955, 10.189], [9.644, 3.925, 5.638], [10.428, 0.563, 8.858], [6.328, 4.781, 12.925], [9.13, 10.388, 9.528], [4.219, 6.012, 6.775], [7.773, 5.666, 7.87], [6.551, 6.678, 5.85], [0.24, 1.378, 11.709], [5.065, 3.179, 10.863], [10.109, 3.867, 9.759], [0.819, 9.331, 6.682], [9.777, 9.309, 15.858], [2.749, 7.837, 8.197], [1.814, 3.294, 6.117], [8.332, 7.506, 9.625], [1.57, 1.628, 12.558], [2.147, 9.01, 11.938], [1.749, 8.938, 18.171], [7.146, 5.748, 11.907], [6.019, 4.172, 6.505], [0.948, 5.666, 8.455], [6.366, 2.148, 10.737], [5.89, 1.048, 9.632], [9.992, 1.498, 7.604], [4.724, 8.368, 12.801], [1.41, 1.772, 5.706], [3.77, 3.337, 9.844], [2.364, 9.515, 6.232], [7.235, 5.285, 6.36], [3.363, 10.412, 13.702], [2.656, 4.046, 10.769], [0.766, 7.85, 9.831], [8.99, 3.569, 10.862], [1.336, 2.396, 16.263], [4.112, 3.984, 8.423], [5.928, 7.349, 8.37], [10.37, 1.303, 6.023], [8.582, 4.912, 11.678], [0.795, 6.56, 15.286], [1.483, 3.366, 7.715], [6.564, 1.471, 12.178], [4.142, 10.388, 11.124], [9.577, 2.528, 11.943], [6.509, 5.846, 10.415], [8.346, 4.826, 5.244], [8.526, 9.128, 21.802], [3.447, 5.326, 23.946], [10.446, 0.076, 23.943], [8.658, 3.942, 21.886], [6.945, 7.854, 23.755], [5.402, 3.842, 21.379], [5.448, 7.044, 17.962], [3.638, 7.971, 21.682], [5.184, 6.69, 22.142], [0.653, 1.336, 15.255], [2.664, 3.097, 15.503], [10.446, 3.852, 25.331], [5.326, 9.2, 21.866], [8.695, 2.559, 25.703], [7.608, 3.914, 19.633], [1.696, 1.189, 24.225], [1.714, 6.962, 21.941], [5.195, 7.811, 25.711], [3.447, 3.851, 25.328], [7.355, 8.838, 16.625], [5.198, 1.188, 24.225], [6.955, 1.197, 20.107], [0.163, 9.714, 20.719], [8.254, 0.994, 16.627], [3.445, 2.6, 23.742], [7.216, 7.724, 18.368], [5.219, 1.379, 22.092], [1.7, 4.999, 25.762], [3.446, 0.073, 23.94], [8.696, 6.444, 24.243], [1.695, 2.558, 25.696], [8.581, 6.212, 18.107], [1.749, 5.756, 20.0], [8.696, 10.255, 25.759], [10.447, 5.328, 23.95], [6.868, 7.897, 21.664], [10.445, 9.108, 25.338], [10.32, 8.054, 21.669], [2.993, 4.294, 20.453], [5.196, 2.558, 25.697], [10.439, 2.604, 23.744], [7.03, 2.712, 21.521], [5.197, 4.998, 25.761], [8.817, 5.398, 20.389], [10.437, 7.855, 23.756], [8.693, 7.812, 25.717], [8.725, 1.348, 22.073], [6.945, 2.602, 23.743], [7.036, 6.528, 20.152], [8.696, 1.192, 24.228], [8.693, 0.013, 20.31], [5.198, 6.44, 24.239], [6.948, 3.851, 25.331], [3.229, 9.612, 20.627], [1.693, 1.886, 21.868], [5.399, 5.792, 15.204], [5.161, 0.043, 20.32], [3.446, 9.107, 25.334], [6.948, 5.327, 23.947], [1.697, 10.254, 25.756], [10.298, 2.686, 21.538], [5.195, 10.254, 25.757], [1.693, 7.812, 25.709], [8.698, 5.0, 25.763], [3.59, 8.215, 18.122], [3.645, 2.72, 21.555], [6.946, 9.106, 25.337], [0.195, 4.368, 20.378], [1.696, 6.441, 24.239], [6.947, 0.074, 23.943], [3.444, 7.852, 23.754], [8.741, 6.632, 22.086], [5.779, 3.325, 17.651], [8.411, 3.328, 17.464], [3.241, 4.716, 13.249], [10.476, 7.721, 12.331], [6.858, 9.115, 19.855], [5.274, 4.92, 19.303], [9.941, 1.638, 19.832], [9.73, 5.888, 13.749], [3.518, 6.99, 19.896], [10.379, 6.9, 19.992], [3.634, 2.345, 13.192], [1.686, 0.481, 19.418], [9.014, 9.541, 18.394], [7.647, 7.065, 12.697], [1.994, 6.028, 18.034], [2.172, 1.587, 17.429], [7.399, 1.606, 14.299], [5.841, 0.334, 15.155], [4.59, 1.652, 16.857], [10.005, 0.076, 12.394], [4.609, 9.946, 18.325], [5.472, 8.392, 14.957], [5.479, 3.077, 14.685], [2.878, 5.54, 15.546], [8.56, 9.025, 11.164], [0.958, 9.982, 14.159], [3.901, 1.651, 19.878], [3.543, 7.895, 16.146], [0.731, 4.784, 12.574], [0.146, 7.454, 17.381]]}, "structure_after_r2SCAN": {"cell_angstrom": [10.5, 10.5, 31.0], "elements": "O Si Si Si O O O Si O O O Si Si O Si O Si Si Si O Si O O Si O O O Si Si O O O O O Si O O Si O O Si O O O O Si O O Si O O O O Si O Si O O O Si Si O O Si O O O O O O O O O O O O O O O Hf O O O Hf O O O Hf O O Hf O Hf O O O O Hf O O O Hf O O Hf O O Hf Hf Hf O O O Hf O Hf O O O O O Hf Hf Hf Hf O O O Hf Hf O O Hf O O O Hf Hf Hf O Hf O O O O Pr O O O Pr O Pr O O Pr Pr O O O O Pr O Pr O O Pr O Pr Pr Pr O O O Pr", "tags": "001111000001101110010001101001100011101001111100110101001111100011011110122121111112121212212111211222211221211221212212121221111222122211212221111111111111111111111111111111", "positions_angstrom": [[3.377, 3.662, 5.914], [4.443, 4.417, 6.898], [7.233, 6.661, 9.039], [2.41, 4.898, 11.968], [1.033, 3.264, 16.491], [8.427, 4.049, 14.817], [4.053, 10.207, 8.363], [3.452, 9.07, 7.36], [10.32, 10.194, 5.728], [0.429, 7.787, 7.011], [9.6, 4.135, 7.225], [4.145, 9.342, 12.172], [4.595, 0.546, 9.576], [0.727, 4.237, 5.27], [9.45, 9.716, 16.355], [3.485, 1.718, 9.775], [1.642, 7.676, 11.327], [1.226, 7.245, 8.359], [0.24, 4.218, 8.344], [2.589, 6.401, 11.359], [5.361, 7.169, 6.842], [0.87, 9.965, 8.182], [9.397, 2.346, 5.237], [6.831, 4.348, 14.428], [0.692, 1.269, 10.138], [4.699, 8.564, 6.456], [7.792, 3.152, 10.235], [9.644, 3.925, 5.638], [10.428, 0.563, 8.858], [6.753, 4.708, 12.81], [9.152, 10.421, 9.569], [4.219, 6.012, 6.775], [7.773, 5.666, 7.87], [6.551, 6.678, 5.85], [0.373, 1.443, 11.73], [5.173, 3.322, 10.78], [10.264, 3.8, 9.779], [0.819, 9.331, 6.682], [10.542, 8.959, 15.421], [2.749, 7.837, 8.197], [1.814, 3.294, 6.117], [8.425, 7.617, 9.402], [1.733, 1.602, 12.56], [2.587, 8.946, 11.696], [2.793, 8.762, 17.913], [7.447, 5.838, 11.889], [6.019, 4.172, 6.505], [0.948, 5.666, 8.455], [6.478, 2.305, 10.604], [6.035, 1.296, 9.392], [9.992, 1.498, 7.604], [5.061, 8.146, 12.646], [1.41, 1.772, 5.706], [3.826, 3.299, 9.827], [2.364, 9.515, 6.232], [7.235, 5.285, 6.36], [3.833, 10.388, 13.381], [2.637, 3.946, 10.664], [0.841, 7.824, 9.891], [9.159, 3.686, 10.907], [2.242, 2.215, 16.198], [4.112, 3.984, 8.423], [5.928, 7.349, 8.37], [10.37, 1.303, 6.023], [8.932, 5.138, 11.596], [1.541, 6.404, 15.064], [1.483, 3.366, 7.715], [6.557, 1.559, 12.021], [4.74, 10.136, 10.891], [9.687, 2.597, 11.988], [6.716, 5.981, 10.456], [8.346, 4.826, 5.244], [9.641, 8.825, 21.38], [4.59, 5.038, 23.528], [11.589, -0.213, 23.524], [9.778, 3.64, 21.51], [8.089, 7.565, 23.337], [6.539, 3.563, 21.011], [6.436, 6.823, 17.648], [4.76, 7.671, 21.28], [6.323, 6.385, 21.711], [1.697, 0.852, 15.561], [3.477, 2.843, 15.255], [11.59, 3.564, 24.913], [6.45, 8.898, 21.478], [9.838, 2.27, 25.285], [8.721, 3.657, 19.234], [2.84, 0.901, 23.807], [2.816, 6.657, 21.539], [6.339, 7.523, 25.293], [4.59, 3.563, 24.91], [8.14, 8.701, 16.234], [6.342, 0.9, 23.807], [8.08, 0.922, 19.686], [1.243, 9.393, 20.281], [9.117, 0.785, 16.067], [4.588, 2.312, 23.324], [8.215, 7.502, 17.906], [6.367, 1.094, 21.685], [2.844, 4.71, 25.344], [4.59, -0.215, 23.521], [9.84, 6.156, 23.824], [2.839, 2.27, 25.278], [9.565, 6.115, 17.401], [2.834, 5.46, 19.591], [9.84, 9.967, 25.341], [11.591, 5.04, 23.532], [7.991, 7.612, 21.23], [11.589, 8.82, 24.92], [11.427, 7.748, 21.246], [4.142, 4.027, 20.022], [6.34, 2.269, 25.279], [11.582, 2.316, 23.326], [8.145, 2.414, 21.102], [6.34, 4.709, 25.343], [9.938, 5.06, 20.052], [11.581, 7.567, 23.338], [9.837, 7.524, 25.299], [9.844, 1.053, 21.668], [8.088, 2.313, 23.325], [8.228, 6.26, 19.702], [9.839, 0.903, 23.81], [9.808, -0.272, 19.896], [6.342, 6.152, 23.821], [8.091, 3.562, 24.912], [4.357, 9.334, 20.29], [2.833, 1.584, 21.464], [6.05, 5.544, 15.14], [6.28, -0.253, 19.924], [4.59, 8.818, 24.916], [8.092, 5.038, 23.529], [2.841, 9.966, 25.338], [11.436, 2.378, 21.134], [6.339, 9.965, 25.339], [2.837, 7.524, 25.291], [9.842, 4.711, 25.345], [4.606, 7.986, 17.777], [4.792, 2.461, 21.132], [8.09, 8.818, 24.919], [1.331, 4.074, 20.05], [2.84, 6.153, 23.821], [8.091, -0.215, 23.524], [4.588, 7.563, 23.336], [9.866, 6.33, 21.698], [6.766, 3.125, 17.339], [9.238, 3.085, 16.988], [3.552, 4.56, 13.049], [10.937, 7.769, 12.411], [7.932, 8.847, 19.467], [6.364, 4.728, 18.963], [11.093, 1.328, 19.463], [10.177, 5.94, 13.865], [4.575, 6.7, 19.512], [11.427, 6.587, 19.567], [4.172, 2.229, 13.026], [2.82, 0.233, 19.122], [9.962, 9.379, 17.914], [7.888, 7.159, 12.742], [2.973, 5.796, 17.662], [3.193, 1.808, 17.475], [7.985, 1.411, 13.837], [6.497, 0.071, 14.794], [5.432, 1.487, 16.585], [10.064, 0.187, 12.477], [5.614, 9.734, 17.943], [6.248, 8.199, 14.601], [6.123, 2.868, 14.501], [3.59, 5.346, 15.306], [9.13, 8.8, 11.081], [1.498, 9.998, 13.846], [5.039, 1.374, 19.499], [4.388, 7.667, 15.854], [0.953, 4.722, 12.578], [1.124, 7.381, 17.091]]}, "notes_on_the_results": {"known_limit": "Where our DFT code holds a lanthanide's 4f shell in the core, it uses pslibrary's PAW files with an added f projector. That projector was set by agreement with VASP, so a repeat in VASP isn't wholly independent. "}, "run_times": ["melt and quench of 2 cells with the learned potential PET-MAD, 64 runs (174 atoms): 2,315 to 6,805 s each on 4 vCPUs (AMD EPYC, Intel Xeon).", "r²SCAN relaxation in our DFT code, 128 runs (174 atoms): 188 to 1,014 s each on 16 vCPUs (AMD EPYC, Intel Xeon).", "HSE06 single point in our DFT code, 4 runs (174 atoms): 614 to 946 s each on 16 vCPUs (AMD EPYC, Intel Xeon)."]}